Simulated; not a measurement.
{"material": "amorphous Ta₇₅Ga₂₅ oxide", "family": "optical oxide films and glasses", "design": {"base": "Ta", "second": "Ga", "second_percent": 25, "third": null, "third_percent": 0, "fourth": null, "fourth_percent": 0}, "nominal_atomic_percent": {"Ga": 7.69, "O": 69.23, "Ta": 23.08}, "method": "One cell of this glass, which learned potentials quenched from the melt and DFT then relaxed. One cell's values scatter about the glass's. Springs kept the hot anions from pairing. So fast a quench leaves more disorder than a real glass has, and the composition may really crystallise or unmix. VASP then calculated the cells in r²SCAN+rVV10 at one k-point, without spin. A cell counts as relaxed if no force is over 0.15 eV/Å. A learned potential proposes how the ions follow a strain or a field, and directions in which it slides are pinned. That can leave one cell's modulus a fifth too high. The moduli are Voigt's averages, an upper bound. Neighbours are counted within 1.32 times the cation's usual distance to its three nearest anions, and their means are over the cations. The mean bond length averages each kind of bond's median. The formation energy is from the elements' crystals and molecules, whose runs had their own cutoff and k-meshes, with no correction. The electrons' responses are plain r²SCAN's. The spectrum is of independent electrons on a finer mesh, with the empty bands raised by HSE06's shift. Tauc's line is fitted where α is 30,000 to 200,000 per cm, and no gap is given where it ends well below the cells' lowest transitions. The index is at 633 nm, from ε∞ in a finite field, with that spectrum's dispersion.", "check_against_measurements": {"summary": "Against measurements on dense films and bulk glasses of oxides and oxynitrides, this method's mean error, and its root-mean-square error in a change, were: density 1% low and 5% (45 cases); Young's modulus 18% low and 21% (29 cases); index 1% high and 3% (34 cases); dielectric constant κ 3% low and 37% (76 cases); Tauc gap 13% low and 23% (31 cases, and 1 with no value). Over amorphous materials of all sorts, they were 1% high and 2% for 50 bond lengths, and 1% high and 13% for 53 coordination numbers. No formation energy or thermal conductivity was compared.", "properties": {"density": {"bar": "met", "least_change_taken_as_resolved": "12%"}, "Young's modulus": {"bar": "missed, with an error in a change of 21% (23% among films), against a bar of 11% and 64% for predicting no change", "least_change_taken_as_resolved": "26%"}, "refractive index": {"bar": "missed, with an error in a change of 4.1% among films, against a bar of 3.5% and 19% for predicting no change", "least_change_taken_as_resolved": "7%"}, "dielectric constant κ": {"bar": "missed, with an error in a change of 37% (45% among films), against a bar of 15% and 90% for predicting no change", "least_change_taken_as_resolved": "57%"}, "Tauc gap": {"bar": "missed, with an error in a change of 23%, against a bar of 9% and 39% for predicting no change", "least_change_taken_as_resolved": "26%"}, "mean bond length": {"bar": "missed, with an error in a change of 2.7% among films, against a bar of 2% and 22% for predicting no change", "least_change_taken_as_resolved": "4%"}, "mean coordination number": {"bar": "missed, with an error in a change of 13% (15% among films), against a bar of 10% and 69% for predicting no change", "least_change_taken_as_resolved": "17%"}}}, "atoms_in_the_cell": {"Ga": 8, "O": 72, "Ta": 24}, "density_g_per_cm3": 7.142, "youngs_modulus_gpa": 92.496, "mean_coordination": 5.312, "mean_bond_length_angstrom": 1.948, "formation_energy_ev_per_atom": -2.816, "bulk_modulus_gpa": 71.14, "shear_modulus_gpa": 36.039, "failures": [], "structure_from_the_learned_potential": {"cubic_cell_side_angstrom": 11.365, "positions_angstrom": {"Ga": [[10.098, 7.468, 1.143], [0.35, 7.177, 8.125], [4.7, 2.035, 0.683], [7.075, 7.865, 0.577], [8.958, 4.618, 2.934], [0.104, 6.221, 3.877], [6.551, 9.509, 9.521], [8.557, 6.7, 9.431]], "O": [[4.78, 3.327, 8.618], [1.863, 7.239, 9.233], [4.34, 6.298, 10.402], [5.902, 6.56, 0.987], [1.155, 4.943, 4.654], [9.373, 2.576, 10.81], [8.236, 3.961, 7.133], [2.943, 6.106, 1.71], [5.36, 3.68, 0.282], [1.23, 10.613, 10.854], [5.933, 3.413, 6.503], [7.985, 0.414, 0.143], [0.99, 3.887, 2.119], [9.708, 1.796, 8.301], [7.312, 7.863, 9.998], [1.471, 1.958, 3.927], [7.675, 1.327, 6.552], [1.252, 7.641, 3.611], [3.054, 8.455, 0.072], [2.81, 1.593, 8.241], [9.944, 1.102, 5.241], [2.869, 3.811, 6.596], [6.29, 5.803, 8.076], [7.704, 4.597, 4.302], [10.298, 3.947, 5.937], [0.666, 5.422, 7.559], [7.473, 10.996, 8.829], [4.259, 7.551, 7.824], [6.479, 9.636, 0.151], [9.575, 6.478, 10.961], [0.6, 2.256, 6.754], [7.64, 6.76, 6.142], [8.354, 11.061, 2.9], [5.865, 0.994, 1.679], [10.226, 6.508, 5.203], [1.635, 9.838, 2.138], [9.683, 6.508, 7.981], [5.147, 5.779, 5.513], [4.183, 0.926, 10.674], [10.929, 8.576, 9.104], [10.526, 9.358, 0.943], [4.594, 9.65, 9.451], [4.61, 2.787, 4.657], [3.158, 1.169, 5.86], [11.259, 11.181, 7.634], [10.083, 11.179, 10.035], [1.178, 10.917, 5.406], [9.891, 3.014, 3.009], [6.535, 9.034, 7.534], [0.7, 6.989, 1.005], [0.41, 1.392, 0.928], [3.876, 8.379, 2.792], [3.05, 9.151, 5.132], [10.921, 0.252, 2.897], [8.35, 10.293, 5.686], [2.812, 4.428, 11.287], [10.252, 5.916, 2.541], [8.287, 4.492, 1.251], [5.573, 8.233, 5.156], [3.778, 11.225, 3.497], [2.184, 10.593, 8.392], [10.689, 9.376, 4.35], [5.135, 0.628, 7.782], [5.132, 4.769, 2.808], [7.21, 2.354, 9.27], [8.426, 7.948, 1.713], [3.488, 2.258, 2.051], [11.222, 4.531, 11.057], [0.802, 8.13, 6.593], [6.053, 9.766, 2.794], [8.044, 4.855, 9.678], [5.629, 10.834, 5.442]], "Ta": [[4.71, 9.554, 4.132], [4.202, 2.535, 6.933], [6.965, 10.918, 1.578], [4.582, 5.284, 0.814], [9.339, 2.299, 6.624], [0.121, 2.189, 2.589], [0.983, 4.153, 6.305], [8.539, 1.092, 9.874], [9.085, 5.67, 6.355], [9.591, 10.858, 4.293], [3.332, 1.6, 3.77], [6.919, 10.916, 6.752], [0.326, 10.731, 1.186], [1.192, 9.006, 5.06], [0.155, 10.304, 9.287], [1.513, 0.6, 6.929], [1.326, 5.072, 0.749], [5.767, 4.421, 4.486], [2.399, 8.03, 1.762], [9.286, 4.408, 11.091], [6.568, 3.942, 8.34], [3.864, 0.107, 9.073], [3.555, 7.748, 9.633], [5.806, 7.283, 6.771]]}}, "structure_relaxed_by_dft": {"cubic_cell_side_angstrom": 11.206, "positions_angstrom": {"Ga": [[9.928, 7.548, 0.98], [0.207, 7.006, 8.062], [4.742, 1.992, 0.728], [6.888, 7.826, 0.563], [8.778, 4.65, 2.951], [0.122, 6.121, 3.713], [6.355, 9.441, 9.413], [8.15, 6.493, 9.196]], "O": [[4.663, 3.305, 8.569], [1.741, 7.055, 9.199], [4.37, 6.164, 10.275], [5.837, 6.49, 1.122], [1.234, 4.961, 4.607], [9.074, 2.528, 10.955], [8.197, 3.841, 7.104], [2.92, 6.04, 1.662], [5.404, 3.622, 0.269], [1.644, 10.627, 10.403], [5.887, 3.2, 6.507], [8.144, 0.08, 0.16], [0.96, 4.01, 2.134], [9.648, 1.875, 8.384], [7.055, 7.767, 9.871], [1.377, 2.034, 3.918], [7.723, 1.248, 6.567], [1.34, 7.51, 3.53], [3.08, 8.334, 0.032], [2.508, 1.47, 8.208], [9.803, 1.204, 5.039], [2.791, 3.578, 6.542], [6.489, 5.746, 8.015], [7.651, 4.535, 4.424], [10.165, 3.905, 5.745], [0.637, 5.268, 7.529], [7.492, 10.803, 8.73], [4.166, 7.283, 7.698], [6.161, 9.569, 0.147], [9.25, 6.438, 10.795], [0.402, 2.2, 6.677], [7.526, 6.772, 5.888], [8.309, 10.945, 2.984], [5.98, 0.979, 1.649], [10.09, 6.372, 5.073], [1.67, 9.834, 1.881], [9.451, 6.356, 7.851], [5.061, 5.577, 5.563], [4.103, 0.889, 10.628], [10.66, 8.457, 8.983], [10.615, 9.282, 0.564], [4.389, 9.468, 9.252], [4.566, 2.616, 4.695], [2.99, 1.013, 5.775], [10.867, 11.018, 7.523], [10.365, 0.066, 10.145], [0.734, 10.757, 5.2], [9.715, 3.059, 2.795], [6.448, 8.877, 7.447], [0.693, 6.954, 0.936], [0.655, 1.585, 0.803], [3.825, 8.324, 2.779], [2.916, 9.237, 5.084], [10.819, 0.283, 2.603], [8.496, 10.068, 5.648], [2.826, 4.302, 11.125], [10.012, 5.972, 2.426], [7.942, 4.583, 1.351], [5.331, 8.069, 5.114], [3.748, 11.11, 3.351], [1.986, 10.252, 7.976], [10.557, 9.053, 4.008], [4.807, 0.599, 7.834], [5.085, 4.61, 2.849], [7.091, 2.212, 9.225], [8.32, 8.351, 1.511], [3.486, 2.324, 2.054], [11.002, 4.49, 10.895], [0.703, 7.951, 6.513], [6.06, 9.557, 2.83], [7.857, 4.642, 9.673], [5.672, 10.707, 5.4]], "Ta": [[4.658, 9.497, 4.094], [4.164, 2.313, 6.96], [7.001, 10.666, 1.581], [4.553, 5.189, 0.846], [9.389, 2.265, 6.6], [0.137, 2.255, 2.479], [0.984, 4.09, 6.202], [8.559, 1.071, 9.827], [8.883, 5.559, 6.175], [9.689, 10.708, 4.18], [3.242, 1.604, 3.734], [7.054, 10.678, 6.645], [0.427, 10.783, 0.85], [1.108, 8.825, 4.974], [0.208, 10.125, 9.068], [1.359, 0.536, 6.749], [1.328, 5.055, 0.649], [5.705, 4.25, 4.526], [2.365, 7.996, 1.714], [9.071, 4.409, 11.115], [6.501, 3.783, 8.328], [3.474, 0.025, 9.156], [3.481, 7.554, 9.478], [5.754, 7.162, 6.675]]}}, "run_times": ["melt and quench on the learned potential PET-MAD-S 1.6 (with VASP's single points, to correct its pressure), 6 runs (104 atoms): 10,879 to 11,952 s each on 4 vCPUs (AMD EPYC).", "r²SCAN+rVV10 relaxation in VASP, 6 runs (104 atoms): 1,094 to 8,450 s each on 16 vCPUs (AMD EPYC, Intel Xeon).", "r²SCAN response to a field in VASP, 4 runs (104 atoms): 1,644 to 2,389 s each on 16 vCPUs (AMD EPYC, Intel Xeon).", "r²SCAN+rVV10 force constants in VASP, 4 runs (104 atoms): 1,103 to 1,716 s each on 16 vCPUs (AMD EPYC).", "r²SCAN+rVV10 elastic constants in VASP, 6 runs (104 atoms): 1,791 to 3,433 s each on 16 vCPUs (AMD EPYC, Intel Xeon).", "HSE06 levels in VASP, 4 runs (104 atoms): 375 to 456 s each on 16 vCPUs (AMD EPYC, Intel Xeon).", "r²SCAN optical spectrum in VASP, 4 runs (104 atoms): 684 to 1,436 s each on 16 vCPUs (AMD EPYC)."]}